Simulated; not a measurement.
{"formula": "BaGdCo2O5", "space_group": "P4/mmm", "property": "relaxed structure and formation energy", "method": {"name": "r²SCAN", "program": "dft", "known_error": "On oxides and halides in our tests, it missed measured formation enthalpies by 0.07 eV per atom and volumes by 1% on average. Its competing phases and elements may have used any of our builds. Put on one zero, their energies agreed within 0.13 meV per atom in nine of ten, but about one magnetic run in fifty ended in another state."}, "notes": ["A learned potential took the relaxation's first steps, and DFT finished it. No distortion of lower symmetry was looked for, except any that an order of spins or orbitals brings, so the crystal may be unstable against one.", "The hull is built from a list of measured and predicted phases of these elements, in the same method. Most of those were relaxed by a learned potential and then loosely by DFT, which in a few left the potential's cell as it was.", "In our tests the cohesive energies of 22 transition metals missed by 0.4 eV per atom on average, and a compound carries its elements' errors in proportion.", "The states at the Fermi level are averaged over about 0.1 eV.", "A label such as O1 counts that element's sites, in the structure's order.", "A real form can lie above another if it is made at high pressure or temperature. DFT can also misrank two forms, as r²SCAN puts rutile above anatase, and hcp Co above bcc.", "Without a U, r²SCAN can turn an insulating oxide or halide with moments into a metal.", "r²SCAN can give a metal moments that are too large, or that the real one lacks, and can choose the wrong order.", "r²SCAN puts the magnetic metals Cr, Fe and Co too low in energy beside many of their compounds, so this crystal's energy above the hull may be too high."], "values": {"formation_energy_eV_per_atom": -2.317, "energy_above_hull_meV_per_atom": 23, "cohesive_energy_eV_per_atom": 5.62, "band_gap_eV": 0.0, "states_at_fermi_level_per_eV_per_atom": 0.3, "unenhanced_sommerfeld_coefficient_mJ_per_K2_per_mol_of_atoms": 0.71, "density_g_per_cm3": 7.17, "volume_Å3_per_atom": 12.68, "magnetic_order": "antiferromagnetic", "kind_of_order_is_decided_in_this_method": true, "net_moment_μB_per_formula_unit": 0.0, "dimensions_of_bonding": 3, "is_polar": false, "nearest_neighbours_Å": {"Co–O": 1.89, "Gd–O": 2.42, "Ba–O": 2.76}, "neighbours": {"Ba": "12 O (4 at 2.76 and 8 at 3.02 Å) [BaO₁₂ cuboctahedron]", "Gd": "8 O at 2.42 Å [GdO₈ cube]", "Co": "5 O (1 at 1.89 and 4 at 2.00 Å) [CoO₅ square pyramid]", "O1": "2 Co at 1.89 Å (180° apart) and 4 Ba at 2.76 Å", "O2": "2 Co at 2.00 Å (156° apart), 2 Gd at 2.42 Å and 2 Ba at 3.02 Å"}, "shortest_distances_of_other_pairs_Å": {"Gd–Co": 3.32, "Ba–Co": 3.35, "Co–Co": 3.7, "Ba–Gd": 3.74, "Ba–Ba": 3.9, "Gd–Gd": 3.9}, "lowest_mixture_of_other_formulas": [{"formula": "Ba5Gd8Co4O21", "space_group": "I4/m", "share_of_atoms": 0.528, "formation_energy_eV_per_atom": -2.979}, {"formula": "BaCo2O4", "space_group": "Pmmn", "share_of_atoms": 0.292, "formation_energy_eV_per_atom": -1.836, "structure_is_by_analogy": true}, {"formula": "Co3O4", "space_group": "Fd-3m", "share_of_atoms": 0.17, "formation_energy_eV_per_atom": -1.364, "structure_is_from": "the Materials Project"}, {"formula": "Co", "share_of_atoms": 0.01}], "energy_above_that_mixture_meV_per_atom": 23}, "structure": {"cell": {"a": 3.903, "c": 7.489}, "sites": [["Ba", "1a", 0, 0, 0], ["Gd", "1b", 0, 0, 0.5], ["Co", "2h", 0.5, 0.5, 0.2529], ["O", "1c", 0.5, 0.5, 0], ["O", "4i", 0, 0.5, 0.3084]], "relaxed_in": "r²SCAN", "before_relaxation": {"source": "a calculated one from the Materials Project", "space_group": "P4/mmm", "cell": {"a": 3.869, "c": 7.582}, "sites": [["Ba", "1a", 0, 0, 0], ["Gd", "1b", 0, 0, 0.5], ["Co", "2h", 0.5, 0.5, 0.2605], ["O", "1c", 0.5, 0.5, 0], ["O", "4i", 0, 0.5, 0.3076]]}}, "measured": ["The measured magnetic order of its Co atoms is antiferromagnetic, down to 2 K, by SQUID magnetometry, on a single crystal (Taskin et al., arXiv:cond-mat/0501706, 2005).", "A real order can be non-collinear, or repeat over a longer distance than any of the few arrangements that are calculated."], "notes_on_the_results": {"notes": ["In r²SCAN+U the crystal comes out ferrimagnetic instead.", "Through its 12 O, Ba shares faces with 4 Ba, 2 Gd and 8 Co, and corners with 4 Ba and 8 Gd. Through its 8 O, Gd shares faces with 2 Ba, edges with 4 Gd and 8 Co, and corners with 8 Ba. Through its 5 O, Co shares faces with 4 Ba, edges with 4 Gd, and corners with 5 Co (Co–O–Co 156 to 180°).", "The formation energy is relative to bcc Ba, ferromagnetic hcp Gd, ferromagnetic fcc Co (lower in r²SCAN than its usual form) and O₂ molecules.", "Another structure of this formula, one from the Materials Project in space group I4/mmm, lies 6 meV per atom below the crystal. That structure has a formation energy of −2.323 eV per atom and 12.7 Å³ per atom, and is listed with 9 atoms in its primitive cell. On its own mesh of k-points, that structure's gap is zero in r²SCAN (a full calculation may find another magnetic order, and a gap that differs by about 1 eV).", "The relaxed crystal is itself among the listed phases, one from the Materials Project, and the Materials Project or the COD lists a sample in its space group."]}, "run_times": {"relaxation_and_ground_state": ["r²SCAN single point, 15 runs (spin-polarised): from 6 s (9 atoms, 192 k-points, light settings) to 2.0 min (18 atoms, 392 k-points) on 4 vCPUs, summing to 7.8 min.", "r²SCAN relaxation (9 atoms, 384 k-points, spin-polarised, 5 steps): 34 s on 4 vCPUs (AMD EPYC).", "r²SCAN relaxation (9 atoms, 810 k-points, spin-polarised, 4 steps): 26 s on 16 vCPUs (AMD EPYC).", "r²SCAN relaxation (18 atoms, 245 k-points, spin-polarised, 6 steps): 5 s on one H100 GPU.", "r²SCAN single point, 6 runs (spin-polarised, light settings): from 16 s (18 atoms, 98 k-points) to 2.2 min (18 atoms, 128 k-points) on 4 vCPUs, summing to 5.7 min.", "r²SCAN single point with band energies (18 atoms, 392 k-points, bands at 100 k-points, spin-polarised): 4.2 min on 4 vCPUs (Intel Xeon Platinum 8124M).", "Together these used 80 vCPU-minutes and 5 s of an H100."]}}